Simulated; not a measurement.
{"material": "rutile TiO₂, as a (100) film clamped to the lattice of RhO₂", "wanted": "its permittivity, soft modes and gap, as a capacitor's dielectric", "series": ["rutile TiO₂, as a (hkl) film clamped to the lattice of RhO₂: the film's plane changes", "rutile TiO₂, as a (100) film clamped to the lattice of an electrode: the electrode changes", "rutile TiO₂, as a (100) film strained towards the lattice of RhO₂: the share of the misfit changes"], "method": "Plane-wave PAW DFT in VASP 6.6.1 (a patched build, r10), at 0 K and without spin, in a neutral periodic cell, Ti₈O₁₆. It has a cutoff of 600 eV, mostly the GW potentials, a correction for Pulay stress, and 16 k-points, moved a quarter of a step off Γ. The learned potential PET-MAD searched for distortions from 33 shaken starts, and PBEsol relaxed its lowest minimum. As that was polar, PBEsol also relaxed three starts with rutile's vibration at (½, ½, ¼) in place of the polar shift, of which none ended clearly lower. Each functional relaxed the atoms and the lattice itself, and went on downhill wherever a vibration at Γ was unstable, alone or with a strain, whose stiffness was taken from the learned potential. So only distortions with this cell's period were tried. The film is a bulk cell with no surfaces, which can stretch and shear out of its plane. Its strain is counted from the stress-free cell's lattice in the same functional, made tetragonal at its own volume, and is positive in tension. The electrode gives only its lattice, which is relaxed in that functional without spin. The misfit is between the two crystals' lattices, each averaged to its ideal phase's symmetry. Force constants are by central differences: along all 69 directions in PBEsol, and along the soft and polar ones (13 in r²SCAN+rVV10 and 13 in the LDA) in the others, with PBEsol's between the rest. Optical permittivities and Born charges are by perturbation theory, which VASP doesn't have for meta-GGAs. So each permittivity that is labelled r²SCAN+rVV10 has that functional's structure and forces, but PBEsol's optical part and Born charges on that structure. For fields of 1 MV/cm, the atoms are relaxed at fixed strain under the field's forces on their zero-field Born charges, with the symmetry that the field leaves. Gaps are on a finer mesh through Γ. A hybrid's is for the r²SCAN+rVV10 structure, as PBEsol's gap there plus the hybrid's change from it on a coarse mesh. The dielectric-dependent hybrid is PBE0 with its share of exact exchange set to 1 over PBEsol's mean optical permittivity there.", "definitions": "Permittivities are relative and at fixed strain, for one domain with classical ions at 0 K, and have no part from moving walls, hopping defects or carriers. a, b and c are the conventional axes of the ideal rutile structure, as this cell deforms them. Where it shears them, values along a, b and c are along the three perpendicular directions that lie nearest to them. A mean is a third of the trace. A numerical range is for every force constant being 0.1 eV/Å² stiffer or softer, and a permittivity is given as over a value where a direction that carries a dipole is too flat to resolve. The permittivity between two fields is the change in electric displacement over the change in field, each applied to the relaxed cell. An axis's soft mode is the lowest transverse vibration that gives at least a tenth of the ions' permittivity along it, or else the one that gives most. Where several give about a tenth, a slight change in the forces can change which that is. Even with no strain, a film's plane can split equal vibrations, and so their share. A negative frequency is an imaginary one. A polar distortion is one that allows a polarisation which the ions on their ideal sites wouldn't, and may be only a dopant's off-centring. Shifts are from the nearest ideal sites, less the anions' mean shift. Their polarisation has no part from the electrons, and includes that of the atoms that move around a dopant or vacancy, which isn't ferroelectricity. Space groups hold within 0.012 Å, and coordinations are Hoppe's effective ones. A cell's framework is the bonds of the cations on Ti's sites, up to 1.3 times each one's mean length. The cell counts as its phase while it keeps most of the ideal framework's bonds, gains few others, and keeps roughly its shape, so it may be tilted, distorted, or rebuilt around a dopant.", "known_errors": ["Against measurements, where the first method is judged by marks that were set beforehand. In these checks alone, a cell with any polar distortion counts as having a 1/ε of 0, since none of the measured crystals is ferroelectric.", "1/ε of rutile, anatase, SnO₂ and GeO₂ at room temperature, in r²SCAN+rVV10, PBEsol and the LDA: 7 values are off by a mean 27%, 31% and 21%, or with signs −23%, −31% and −19% (mark 20%). That misses.", "1/ε of rutile, titanates and BaZrO₃ under 50 K, in r²SCAN+rVV10, PBEsol and the LDA: 6 values are off by a mean 32%, 49% and 31%, or with signs −27%, −49% and −2.7% (mark 20%). That misses.", "1/ε between undoped oxides or their axes, in r²SCAN+rVV10, PBEsol and the LDA: 20 changes are off by 23%, 24% and 26% of their mean size (mark 50%); the sign is right in 20, 20 and 20 of 20 (mark 80%). That passes. Scored again afterwards, with each polar cell's own permittivity: 20 changes are off by 24%, 26% and 26% of their mean size; the sign is right in 20, 19 and 20 of 20.", "Anatase's soft mode under strain, with no measurement on strained rutile, in r²SCAN+rVV10, PBEsol and the LDA: 3 changes are off by 113%, 121% and 62% of their mean size (mark 50%); the sign is right in 3, 3 and 3 of 3 (mark 100%). That misses.", "SrTiO₃'s permittivity between ±1 MV/cm at room temperature, from a fit that is probably extrapolated, and which of two directions in rutile a field lowers more, in r²SCAN+rVV10, PBEsol and the LDA: 1 value is off by 39%, 54% and 17%, or with signs 39%, 54% and 17% (mark 30%); the sign is right in 1, 1 and 1 of 1 (mark 100%). That misses.", "Undoped oxides' soft modes at room temperature, in r²SCAN+rVV10, PBEsol and the LDA: 11 values are off by a mean 17%, 27% and 15%, or with signs −14%, −27% and −9% (mark 15%). That misses.", "Lattice constants from rutile to RuO₂, IrO₂ and SnO₂, in r²SCAN+rVV10, PBEsol and the LDA: 6 changes are off by 10%, 17% and 16% of their mean size (mark 20%); the sign is right in 6, 6 and 6 of 6 (mark 100%). That passes.", "Undoped oxides' lattice constants at room temperature, in r²SCAN+rVV10, PBEsol and the LDA: 12 values are off by a mean 0.2%, 0.3% and 1.2%, or with signs −0.2%, −0.3% and −1.2% (mark 0.5%). That passes.", "Undoped oxides' optical permittivity, which for the first method is PBEsol's on its structure, in r²SCAN+rVV10, PBEsol and the LDA: 7 values are off by a mean 15%, 16% and 15%, or with signs 15%, 16% and 15% (mark 10%). That misses.", "Undoped oxides' gaps, mostly optical ones, in HSE06, the dielectric-dependent hybrid, r²SCAN+rVV10, PBEsol and the LDA: 18 values are off by a mean 8%, 6%, 29%, 42% and 40%, or with signs −2.6%, 3.0%, −29%, −42% and −40% (mark 10%); 11 changes are off by 38%, 20%, 38%, 48% and 43% of their mean size (mark 50%); the sign is right in 10, 11, 10, 9 and 10 of 11 (mark 80%). That passes.", "Undoped rutile TiO₂ is much too soft here. Its permittivity in r²SCAN+rVV10 is about 270 along a and 440 along c, against a measured 90 and 167 at room temperature, and 115 and 251 at 4 K (Samara and Peercy). So it probably turns polar too readily with strain or dopants. In PBEsol even the stress-free crystal distorts, by its vibration at (½, ½, ¼), which the real one doesn't.", "A ferroelectric cell's permittivity is that of one frozen domain. So a dopant or strain that makes it more polar can lower it here, and yet raise it at room temperature, by bringing the Curie point nearer. No such permittivity has a check against measurements.", "A finer k-mesh moved a soft mode's force constant by up to 0.1 eV/Å² in rutile, anatase and SrTiO₃, which is about 3% of a permittivity of 100, and 30% of one of 1,000. Equivalent axes can differ by as much. Four cases were repeated whole on finer meshes, which moved their gaps by under 1%.", "In the first 63 repeats in Quantum ESPRESSO, with other potentials, PBEsol's 1/ε differed by a median 3%. Soft crystals differed more: KTaO₃'s permittivity was about 330 here and 2,500 there, and BaO's 109 and 75.", "The learned potential slightly favours polar forms. Of the first 135 cells that were searched again from another seed, two ended lower, by 1 and 4 meV per formula unit. "], "doubts": ["Some of these results are doubtful; see the notes after them."], "static_permittivity_normal_to_the_film": {"r²SCAN+rVV10": 149, "PBEsol": 114, "LDA": 138}, "static_permittivity_along_a_b_c": {"r²SCAN+rVV10": [149, 127, 106], "PBEsol": [114, 95.9, 71.3], "LDA": [138, 115, 114]}, "mean_static_permittivity": {"r²SCAN+rVV10": 127, "PBEsol": 93.6, "LDA": 122}, "optical_permittivity_along_a_b_c": {"PBEsol on the r²SCAN+rVV10 structure": [7.6, 7.42, 8.07], "PBEsol": [7.43, 7.2, 7.73], "LDA": [7.69, 7.48, 8.14]}, "normal to the film": {"static_permittivity's_numerical_range": {"r²SCAN+rVV10": [143, 155], "PBEsol": [110, 118], "LDA": [133, 143]}, "permittivity_between_fields_of_±1_MV_per_cm": {"r²SCAN+rVV10": 156, "PBEsol": 116, "LDA": 144}, "polarisation_gained_in_each_field_uC_per_cm2": {"r²SCAN+rVV10": [13.76, 13.76], "PBEsol": [10.23, 10.23], "LDA": [12.64, 12.64]}, "energy_stored_in_each_field_J_per_cm3": {"r²SCAN+rVV10": [7.01, 7.01], "PBEsol": [5.18, 5.18], "LDA": [6.42, 6.42]}}, "soft_mode_along_a_b_c_per_cm": {"r²SCAN+rVV10": [148, 157, 190], "PBEsol": [162, 171, 220], "LDA": [153, 164, 186]}, "its_share_of_the_ions'_permittivity": {"r²SCAN+rVV10": [0.96, 0.95, 0.99], "PBEsol": [0.92, 0.91, 0.97], "LDA": [0.94, 0.93, 0.99]}, "the_cell's_lowest_and_highest_optical_vibration_per_cm": {"PBEsol": [71, 819]}, "gap_eV": {"r²SCAN+rVV10": 2.37, "PBEsol": 2.06, "LDA": 1.97, "HSE06": 3.55, "dielectric-dependent hybrid": 3.17}, "dielectric-dependent_hybrid's_share_of_exact_exchange": 0.13, "space_group": {"r²SCAN+rVV10": "Pnn2, with a polar distortion", "PBEsol": "Pnn2, with a polar distortion", "LDA": "Pnn2, with a polar distortion"}, "a_b_c_A": {"r²SCAN+rVV10": [4.565, 4.472, 3.085], "PBEsol": [4.585, 4.467, 3.08], "LDA": [4.532, 4.428, 3.061]}, "angles_deg": {"r²SCAN+rVV10": [90.0, 90.0, 90.0], "PBEsol": [90.0, 90.0, 90.0], "LDA": [90.0, 90.0, 90.0]}, "volume_per_formula_unit_A3": {"r²SCAN+rVV10": 31.49, "PBEsol": 31.54, "LDA": 30.72}, "mean_polar_shift_of_Ti_along_a_b_c_A": {"r²SCAN+rVV10": [0.0, 0.0, 0.139], "PBEsol": [0.0, 0.0, 0.17], "LDA": [0.0, 0.0, 0.132]}, "polarisation_of_the_ions'_shifts_by_formal_charges_uC_per_cm2": {"r²SCAN+rVV10": 28.2, "PBEsol": 34.5, "LDA": 27.6}, "as_a_film": {"normal_along_a_b_c": [1.0, 0.0, 0.0], "electrode's_a_c_A": {"r²SCAN+rVV10": [4.472, 3.085], "PBEsol": [4.467, 3.08], "LDA": [4.428, 3.061]}, "strain_of_a_c_that_sets_the_plane_percent": {"r²SCAN+rVV10": [-2.44, 4.56], "PBEsol": [-2.74, 4.78], "LDA": [-2.71, 4.85]}, "mean_stress_in_the_plane_GPa": {"r²SCAN+rVV10": 5.3, "PBEsol": 4.4, "LDA": 5.8}, "energy_over_the_stress-free_cell_meV_per_formula_unit": {"r²SCAN+rVV10": 69.0, "PBEsol": 65.4, "LDA": 77.6}}, "what_explains_them_in_r²SCAN+rVV10": {"by_element": {"Ti": {"mean_bond_A": 1.95, "shortest_bond_A": 1.883, "coordination": 5.6, "largest_shift_A": 0.14, "mean_PBEsol_born_charge_along_a_b_c_e": [6.46, 6.26, 6.85]}, "O": {"largest_shift_A": 0.03, "mean_PBEsol_born_charge_along_a_b_c_e": [-3.23, -3.13, -3.43]}}, "framework's_bonds": {"ideal": 48, "lost": 0, "new": 0}, "valence_edge": {"over_the_mean_potential_at_the_oxygen_cores_eV": 122.78, "elements'_shares": {"O": 1.0}}, "conduction_edge": {"over_the_mean_potential_at_the_oxygen_cores_eV": 125.15, "elements'_shares": {"Ti": 0.95, "O": 0.05}}}, "changes": {"from": "rutile TiO₂, as a (100) film at 0% biaxial strain", "1000 over the static permittivity normal to the film": {"r²SCAN+rVV10": 3.0, "PBEsol": 5.4, "LDA": 2.1, "methods_agree_on_the_sign": "yes"}, "1000 over the mean static permittivity": {"r²SCAN+rVV10": 4.8, "PBEsol": 8.7, "LDA": 4.1, "methods_agree_on_the_sign": "yes"}, "the permittivity between fields of ±1 MV/cm normal to the film": {"r²SCAN+rVV10": -55.0, "PBEsol": -148.0, "LDA": -32.0, "methods_agree_on_the_sign": "yes"}, "the gap, in eV": {"r²SCAN+rVV10": 0.16, "PBEsol": 0.19, "LDA": 0.13, "HSE06": 0.15, "dielectric-dependent hybrid": 0.17, "methods_agree_on_the_sign": "yes"}}, "r²SCAN+rVV10_structure": {"cell_A": [[4.565, 4.472, 0.0], [4.565, -4.472, 0.0], [-4.565, 0.0, -6.17]], "fractional_positions": {"Ti": "0.3675 0.8675 0.7350; 0.1175 0.6175 0.2350; 0.8675 0.3675 0.7350; 0.2425 0.2425 0.4850; 0.6175 0.1175 0.2350; 0.9925 0.9925 0.9850; 0.7425 0.7425 0.4850; 0.4925 0.4925 0.9850", "O": "0.3825 0.1823 0.7575; 0.3750 0.5752 0.7575; 0.0573 0.7575 0.5075; 0.4502 0.7500 0.5075; 0.1250 0.3252 0.2575; 0.1325 0.9323 0.2575; 0.2002 0.5000 0.0075; 0.8750 0.0752 0.7575; 0.8825 0.6823 0.7575; 0.5573 0.2575 0.5075; 0.9502 0.2500 0.5075; 0.6325 0.4323 0.2575; 0.3073 0.0075 0.0075; 0.7002 0.0000 0.0075; 0.6250 0.8252 0.2575; 0.8073 0.5075 0.0075"}}, "notes_on_the_results": {"doubts": ["In r²SCAN+rVV10, PBEsol and the LDA the cell is polar, so its permittivity may be a frozen ferroelectric's, and far from that at room temperature."]}, "run_times": ["a search with the learned potential PET-MAD, 3 runs (12 to 24 atoms): 54 to 68 s each on 16 vCPUs (AMD EPYC, Intel Xeon).", "PBEsol relaxation in VASP, 13 runs (12 to 24 atoms): 161 to 1,251 s each on 16 vCPUs (AMD EPYC, Intel Xeon).", "PBEsol forces on displaced atoms in VASP, 10 runs (24 atoms): 512 to 931 s each on 16 vCPUs (AMD EPYC, Intel Xeon).", "r²SCAN+rVV10 relaxation in VASP, 4 runs (12 to 24 atoms): 738 to 1,550 s each on 16 vCPUs (AMD EPYC).", "PBEsol permittivity and Born charges by perturbation theory in VASP, 3 runs (24 atoms): 802 to 1,226 s each on 16 vCPUs (AMD EPYC).", "r²SCAN+rVV10 forces on displaced atoms in VASP, 5 runs (24 atoms): 625 to 853 s each on 16 vCPUs (AMD EPYC, Intel Xeon).", "r²SCAN+rVV10 relaxation under constant forces in VASP (24 atoms): 1,545 s on 16 vCPUs (AMD EPYC).", "r²SCAN+rVV10 levels on a fine mesh in VASP (24 atoms): 527 s on 16 vCPUs (AMD EPYC).", "PBEsol relaxation under constant forces in VASP (24 atoms): 396 s on 16 vCPUs (AMD EPYC).", "PBEsol levels on a fine mesh in VASP, 3 runs (24 atoms): 223 to 295 s each on 16 vCPUs (AMD EPYC).", "LDA relaxation in VASP, 3 runs (12 to 24 atoms): 265 to 1,297 s each on 16 vCPUs (AMD EPYC).", "LDA forces on displaced atoms in VASP, 2 runs (24 atoms): 286 to 970 s each on 16 vCPUs (AMD EPYC, Intel Xeon).", "LDA permittivity and Born charges by perturbation theory in VASP (24 atoms): 1,065 s on 16 vCPUs (AMD EPYC).", "LDA relaxation under constant forces in VASP (24 atoms): 258 s on 16 vCPUs (AMD EPYC).", "LDA levels on a fine mesh in VASP (24 atoms): 263 s on 16 vCPUs (AMD EPYC).", "HSE06 single point in VASP, 2 runs (24 atoms): 667 to 744 s each on 32 vCPUs (AMD EPYC).", "dielectric-dependent hybrid single point in VASP (24 atoms): 469 s on 32 vCPUs (Intel Xeon)."]}